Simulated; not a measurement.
{"formula": "Ni2CrV3(PO4)6", "space_group": "P1", "property": "effective masses", "method": {"name": "r²SCAN+U without spin–orbit coupling or phonons, as the bare bands' conductivity masses, averaged over each edge's carriers at 300 K", "program": "The DFT code and BoltzTraP2 26.3.1"}, "notes": ["A carrier's mass is the harmonic mean over directions.", "The distance to the next band is the least at one k-point, among the states within 0.1 eV of the edge.", "A density-of-states mass is that of one band with both spins which would hold as many carriers.", "The moments are held in their order, which a real crystal may have lost at 300 K. Another order, even of nearly the same energy, can halve or double a heavy mass.", "Values are capped at 50 mₑ. A heavier mass is only rough, and the interpolation's noise can make it far too light.", "These masses can depend strongly on the U, and with the same U two codes differed by a quarter in one of our tests. Real carriers in such a crystal may hop as small polarons, which are left out.", "Coordinates of k are in the reciprocal axes of the conventional cell.", "The remaining notes are on the crystal's structure and ground state.", "In our tests on oxides, the gap in r²SCAN with a U missed measured ones by 0.5 eV on average, and was about as often too wide as too narrow.", "r²SCAN+U can choose the wrong magnetic order, or give one to a crystal that really has none.", "With a U, an order of the d orbitals can distort a crystal far more than it really does."], "caution": "Some of these results are doubtful; see the notes after them.", "values": {"electron_mass_mₑ": 21, "electron_masses_by_direction_mₑ": {"at 12° from c": 14, "at 11° from the normal to the bc plane": 24, "at 15° from the normal to the ac plane": 33}, "electron_density_of_states_mass_mₑ": 7.8, "effective_density_of_conduction_states_at_300_K_per_cm3": 5.5e+20, "conduction_bottom_at": "zone-boundary point k = (0.5, 0, 0.5)", "distance_to_the_next_conduction_band_of_its_spin_eV": 0.03, "distance_to_the_conduction_bottom_of_the_other_spin_eV": 0.98, "hole_mass_mₑ": 11, "hole_masses_by_direction_mₑ": {"at 11° from c": 4.7, "at 16° from the normal to the bc plane": 22, "at 6° from the normal to the ac plane": "over 50"}, "hole_density_of_states_mass_mₑ": 7.9, "effective_density_of_valence_states_at_300_K_per_cm3": 5.5e+20, "valence_top_at": "zone-boundary point k = (0.5, 0, 0.5)", "distance_to_the_next_valence_band_of_its_spin_eV": 0.17, "distance_to_the_valence_top_of_the_other_spin_eV": 1.76}, "structure": {"cell": {"a": 8.337, "b": 8.346, "c": 8.366, "alpha": 61.11, "beta": 61.24, "gamma": 61.25}, "sites": [["Ni", "1a", 0, 0, 0], ["Ni", "1a", 0.4992, 0.4996, 0.5007], ["Cr", "1a", 0.8599, 0.86, 0.8608], ["V", "1a", 0.142, 0.1385, 0.14], ["V", "1a", 0.3558, 0.3566, 0.3583], ["V", "1a", 0.6422, 0.6427, 0.6442], ["P", "1a", 0.0429, 0.7493, 0.4603], ["P", "1a", 0.2488, 0.5432, 0.9567], ["P", "1a", 0.4584, 0.0423, 0.749], ["P", "1a", 0.544, 0.9554, 0.2498], ["P", "1a", 0.749, 0.4586, 0.044], ["P", "1a", 0.9552, 0.2496, 0.5451], ["O", "1a", 0.0077, 0.8123, 0.6178], ["O", "1a", 0.0522, 0.9086, 0.261], ["O", "1a", 0.0907, 0.7424, 0.9456], ["O", "1a", 0.1168, 0.3206, 0.5005], ["O", "1a", 0.185, 0.3849, 0.9916], ["O", "1a", 0.2432, 0.5872, 0.4393], ["O", "1a", 0.2595, 0.051, 0.9061], ["O", "1a", 0.3197, 0.4973, 0.1174], ["O", "1a", 0.3868, 0.9919, 0.1836], ["O", "1a", 0.4123, 0.5609, 0.7577], ["O", "1a", 0.4393, 0.2426, 0.5862], ["O", "1a", 0.4978, 0.1163, 0.3205], ["O", "1a", 0.5042, 0.8827, 0.6755], ["O", "1a", 0.5604, 0.7562, 0.4135], ["O", "1a", 0.5861, 0.4383, 0.2436], ["O", "1a", 0.6165, 0.0065, 0.8123], ["O", "1a", 0.6763, 0.5041, 0.8843], ["O", "1a", 0.7427, 0.945, 0.0914], ["O", "1a", 0.7555, 0.4131, 0.5641], ["O", "1a", 0.8121, 0.6165, 0.0091], ["O", "1a", 0.8835, 0.6764, 0.5044], ["O", "1a", 0.9079, 0.2596, 0.053], ["O", "1a", 0.9445, 0.0913, 0.7442], ["O", "1a", 0.9925, 0.1873, 0.3868]], "relaxed_in": "r²SCAN+U (U = 2.4 eV on Ni, 1 eV on Cr and 1 eV on V)", "starting_structure": "a calculated one from the Materials Project"}, "ground_state": {"method": "r²SCAN+U", "program": "dft", "energy_above_hull_meV_per_atom": 17, "magnetic_order": "ferromagnetic", "kind_of_order_is_decided_in_this_method": false}, "notes_on_the_results": {"notes": ["Holes, whose edge lies at the zone-boundary point k = (0.5, 0, 0.5): 4.66 mₑ at 11° from c, 21.6 at 16° from the normal to the bc plane and 160 at 6° from the normal to the ac plane, with a harmonic mean of 11.2. Their density-of-states mass, that of one band with both spins which would hold as many carriers as all their valleys do, is 7.86 mₑ. At the edge's own wavevector, the next band of its spin lies 0.30 eV lower. Among the states within 0.1 eV of the edge, that vertical distance falls to about 0.17 eV. The other spin's edge lies about 1.76 eV lower.", "HSE06 puts the conduction bottom near k = (0.38, −0.01, 0.59), so the electrons' masses may differ from these.", "HSE06 puts the valence top near k = (0.38, −0.01, 0.59), so the holes' masses may differ from these.", "The gap of these bands, 0.30 eV, is well under HSE06's, 1.49, but HSE06 can overstate the gaps of such compounds, so either may be the nearer.", "The real crystal may be a metal, without these band edges.", "The remaining notes are on the crystal's structure and ground state.", "The crystal's structure is within 0.1 Å of space group R3.", "The crystal's relaxation began in space group R3 with 36 atoms in the primitive cell, and didn't keep that symmetry.", "The magnetic order is undecided, since the lowest states are too close to rank with confidence."], "on_the_method": {"known_error": "We have no test on magnets or on bands as narrow as its electrons' and holes', whose masses depend strongly on the functional and the U, and whose real carriers often hop as small polarons."}}, "run_times": {"this_property": ["r²SCAN+U single point with band energies, 5 runs (36 atoms, 120 k-points, spin-polarised): from 1.8 min (bands at 1 k-point) to 6.2 min (bands at 320 k-points) on 16 vCPUs (AMD EPYC), summing to 22 min.", "BoltzTraP2, band interpolation and Boltzmann transport (36 atoms, 6 bands, 324 irreducible k-points): 4 s on 4 vCPUs (Intel Xeon).", "Together these used 5.8 vCPU-hours."]}}